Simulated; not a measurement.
{"formula": "Sr5AuZn2", "space_group": "I4/mcm", "property": "relaxed structure and formation energy", "method": {"name": "r²SCAN", "program": "dft", "known_error": "On alloys and other crystals with few anions or none in our tests, it missed measured formation enthalpies by 0.05 eV per atom and volumes by 1.5% on average. Its competing phases and elements may have used any of our builds. Put on one zero, their energies agreed within 0.13 meV per atom in nine of ten, but about one magnetic run in fifty ended in another state."}, "notes": ["A learned potential took the relaxation's first steps, and DFT finished it. No distortion of lower symmetry was looked for, except any that an order of spins or orbitals brings, so the crystal may be unstable against one.", "The values with spin–orbit coupling rest on a further run, with no atom moved. All the others leave it out.", "The hull is built from a list of measured and predicted phases of these elements, in the same method. Most of those were relaxed by a learned potential and then loosely by DFT, which in a few left the potential's cell as it was.", "In our tests the cohesive energies of 22 transition metals missed by 0.4 eV per atom on average, and a compound carries its elements' errors in proportion.", "The states at the Fermi level are averaged over about 0.1 eV.", "A label such as Sr1 counts that element's sites, in the structure's order.", "The formation energy is relative to fcc Sr (ferromagnetic in r²SCAN, unlike the real metal; the moments lower that metal by about 8 meV per Sr atom), fcc Au and hcp Zn.", "Our list of phases has no other structure of this formula, so none was compared."], "structure": {"cell": {"a": 7.955, "c": 17.478}, "sites": [["Sr", "4c", 0, 0, 0], ["Sr", "16l", 0.1791, 0.6791, 0.1501], ["Au", "4a", 0, 0, 0.25], ["Zn", "8h", 0.3919, 0.8919, 0]], "relaxed_in": "r²SCAN", "before_relaxation": {"source": "a calculated one from the Alexandria database", "space_group": "I4/mcm", "cell": {"a": 8.024, "c": 17.424}, "sites": [["Sr", "4c", 0, 0, 0], ["Sr", "16l", 0.1768, 0.6768, 0.1502], ["Au", "4a", 0, 0, 0.25], ["Zn", "8h", 0.389, 0.889, 0]]}}, "values": {"formation_energy_eV_per_atom": -0.297, "energy_above_hull_meV_per_atom": 28, "cohesive_energy_eV_per_atom": 2.21, "band_gap_eV": 0.0, "states_at_fermi_level_per_eV_per_atom": 0.78, "unenhanced_sommerfeld_coefficient_mJ_per_K2_per_mol_of_atoms": 1.84, "density_g_per_cm3": 4.6, "volume_Å3_per_atom": 34.56, "magnetic_order": "none", "formation_energy_with_spin_orbit_eV_per_atom": -0.3, "band_gap_with_spin_orbit_eV": 0.0, "states_at_fermi_level_with_spin_orbit_per_eV_per_atom": 0.75, "dimensions_of_bonding": 3, "is_polar": false, "nearest_neighbours_Å": {"Zn–Zn": 2.43, "Sr–Zn": 3.23, "Sr–Au": 3.41}, "neighbours": {"Sr1": "4 Zn at 3.23 Å and 8 Sr at 3.93 Å", "Sr2": "2 Au at 3.41 Å, 3 Zn (2 at 3.52 and 1 at 3.55 Å) and 8 Sr at 3.84 to 4.13 Å", "Au": "8 Sr at 3.41 Å", "Zn": "1 Zn at 2.43 Å and 8 Sr (2 at 3.23, 4 at 3.52 and 2 at 3.55 Å)"}, "lowest_mixture_of_other_formulas": [{"formula": "SrZn", "space_group": "Pnma", "share_of_atoms": 0.5, "formation_energy_eV_per_atom": -0.201, "structure_is_from": "the Materials Project"}, {"formula": "Sr5Au2", "space_group": "C2/c", "share_of_atoms": 0.438, "formation_energy_eV_per_atom": -0.513, "structure_is_by_analogy": true}, {"formula": "Sr", "share_of_atoms": 0.062}], "energy_above_that_mixture_meV_per_atom": 28}, "notes_on_the_results": {"notes": ["The relaxed crystal is itself among the listed phases, one from Alexandria.", "No lower state came from starting with parallel or opposed spins. The relaxation ended with a net 0.14 μB in its cell of 16 atoms, which counts as only a trace, so the final run had no spin."]}, "run_times": {"relaxation_and_ground_state": ["The learned potential PET-MAD, first guess at the structure, which DFT may not use (16 atoms): 14 s on 4 vCPUs (AMD EPYC).", "r²SCAN single point, 3 runs (16 atoms): from 11 s (75 k-points, light settings) to 67 s (16 k-points, spin-polarised) on 4 vCPUs (AMD EPYC), summing to 93 s.", "r²SCAN single point, 10 runs: from 10 s (16 atoms, 75 k-points, spin-polarised, light settings) to 2.3 min (32 atoms, 32 k-points, spin-polarised, light settings) on 16 vCPUs (AMD EPYC), summing to 5.7 min.", "r²SCAN relaxation (16 atoms, 75 k-points, spin-polarised, 5 steps): 37 s on 16 vCPUs (AMD EPYC).", "r²SCAN single point with band energies (16 atoms, 75 k-points, bands at 61 k-points): 21 s on 16 vCPUs (AMD EPYC).", "r²SCAN single point with density of states (16 atoms, 32 k-points, 256-point k-mesh for the density of states): 12 s on 16 vCPUs (AMD EPYC).", "r²SCAN+SOC single point with density of states (16 atoms, 32 k-points, 256-point k-mesh for the density of states): 34 s on 16 vCPUs (AMD EPYC).", "Together these used 2.1 vCPU-hours."]}}